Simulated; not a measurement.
{"formula": "AgNi(SO4)2", "space_group": "R-3", "property": "surface energy and band edges", "of": {"face": "(1 0 -1 4)", "termination": "O, with O at 0.60 Å and O at 0.79 Å beneath it as cut"}, "method": {"name": "r²SCAN on a slab, with HSE06 for the band edges that are marked so", "program": "dft", "known_error": "Magnets with a gap are untested, and on ten faces of other crystals ionisation energies were on average 0.8 eV too low in r²SCAN and 0.4 eV off in HSE06, and up to 1.7 and 1.1 too low."}, "notes": ["The slab was started in the crystal's magnetic order, and no other was tried at the face.", "The moments are sizes, for each element's outermost atoms, however deep those lie. Each is within a sphere whose radius is about 0.4 of its atom's shortest bond, so a change in that bond at the face changes the value by that alone.", "The cut breaks 9.8 Ag–O (2.78 to 3.07 Å) and 4.9 Ni–O (2.06 Å) bonds per nm², for the two new faces together.", "The slab's atoms weren't shaken in DFT, so any distortion that orders the orbitals at the face may have been missed. In our tests with a U on six faces whose ions have a choice of orbitals, shaking lowered two surface energies, by 12 and 23%.", "The slab is bare and stoichiometric. A learned potential (PET-OMat) chose its cut and starting positions, from which r²SCAN relaxed it, with its middle held. A reconstruction may have been missed.", "The remaining notes are on the crystal's structure and ground state.", "r²SCAN can choose the wrong magnetic order, or give one to a crystal that really has none."], "caution": "Some of these results are doubtful; see the notes after them.", "values": {"surface_energy_J_per_m2": null, "ionisation_energy_eV": 7.78, "electron_affinity_eV": 7.59, "ionisation_energy_hse06_eV": 8.62, "electron_affinity_hse06_eV": 7.55, "gap_at_face_eV": 0.19, "tensile_surface_stress_averaged_over_directions_N_per_m": 0.0, "outer_atoms_move_out_from_slab_middle_A": {"O": -0.27}, "moment_within_spheres_of_topmost_atoms_μB": {"Ni": 1.16}, "their_moment_within_spheres_in_the_crystal_μB": {"Ni": 1.1}}, "structure": {"cell": {"a": 4.632, "c": 22.037}, "sites": [["Ag", "3a", 0, 0, 0], ["Ni", "3b", 0, 0, 0.5], ["S", "6c", 0, 0, 0.2423], ["O", "6c", 0, 0, 0.3087], ["O", "18f", 0.0176, 0.3126, 0.2205]], "relaxed_in": "r²SCAN", "starting_structure": "a calculated one from the Alexandria database", "slab": {"atoms": 72, "thickness_A": 20.0, "surface_cell": {"a": 4.57, "b": 8.95, "gamma": 90.3}}}, "ground_state": {"method": "r²SCAN", "program": "dft", "energy_above_hull_meV_per_atom": 56, "magnetic_order": "antiferromagnetic"}, "notes_on_the_results": {"notes": ["Relaxed in a learned potential, the crystal would itself distort in this face's cell. That may have lowered the surface energy by up to 0.12 J/m², so it isn't given as a value. The slab's free planes may have distorted too, so its other values are less sure.", "The surface stress isn't converged with thickness: a thinner slab gives 0.3 N/m.", "In r²SCAN+U (U = 2.4 eV on Ni) the crystal has a gap of 0.43 eV. Here it's relaxed and cut without the U, which our slabs keep only for closed shells, or for magnets with a clear gap. The slab's d or f electrons may still have settled in other orbitals than the crystal's, which isn't checked directly.", "The remaining notes are on the crystal's structure and ground state.", "The crystal lies 56 meV per atom above another structure of this formula, one from our own calculations in space group P-1.", "A distortion to a lower symmetry strains the crystal by up to 2.7% and shifts atoms by up to 0.06 Å, which is averaged out in the structure that is given.", "Without a U, the gap in r²SCAN of a compound with moments on an open d shell can be several times too narrow."]}, "run_times": {"this_property": ["The learned potential PET-OMat, first guess at the structure, which DFT may not use (24 atoms): 12 s on 4 vCPUs (AMD EPYC).", "The learned potential PET-OMat, screening and relaxations of candidate slabs, 5 runs: from 11 s (at most 96 atoms) to 9.7 min (at most 96 atoms, 8 faces) on 16 vCPUs, summing to 26 min.", "r²SCAN relaxation in a fixed cell, 7 runs (spin-polarised, cell with vacuum): from 1.8 min (72 atoms, 15 k-points, 8 steps) to 22 min (120 atoms, 12 k-points, 7 steps) on 16 vCPUs, summing to 65 min.", "r²SCAN relaxation in a fixed cell (192 atoms, 12 k-points, spin-polarised, cell with vacuum, 18 steps): 35 min on 32 vCPUs (Intel Xeon).", "r²SCAN single point, 10 runs (spin-polarised): from 30 s (24 atoms, 168 k-points) to 18 min (120 atoms, 30 k-points, cell with vacuum) on 16 vCPUs, summing to 48 min.", "r²SCAN single point (192 atoms, 30 k-points, spin-polarised, cell with vacuum): 35 min on 32 vCPUs (Intel Xeon).", "r²SCAN single point with band energies, 4 runs (spin-polarised): from 11 s (24 atoms, 30 k-points, bands at 1 k-point) to 18 min (72 atoms, 84 k-points, bands at 29 k-points, cell with vacuum) on 16 vCPUs (Intel Xeon), summing to 29 min.", "r²SCAN single point with band energies (192 atoms, 30 k-points, bands at 14 k-points, spin-polarised, cell with vacuum): 33 min on 32 vCPUs (Intel Xeon).", "HSE06 single point with band energies (24 atoms, 30 k-points, bands at 3 k-points, spin-polarised): 68 s on 16 vCPUs (Intel Xeon).", "HSE06 single point, 2 runs (48 atoms, spin-polarised, cell with vacuum): 5.3 min (8 k-points) and 9.3 min (15 k-points) on 16 vCPUs (Intel Xeon).", "Together these used 104 vCPU-hours.", "These runs were for 3 cuts of its faces together."]}}